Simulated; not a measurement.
{"formula": "FeGe(OH)6", "space_group": "P-1", "property": "relaxed structure and ground state", "method": {"name": "HSEsol", "program": "dft", "in_general": "The crystal is relaxed with density functional theory in a plane-wave PAW code, using HSEsol, a hybrid of PBEsol with a quarter of exact exchange at short range, with spin. DFT starts from a learned potential's guess (PET-MAD or PET-OMat) where that lies near the starting structure, and from the starting structure too where the guess goes far. A few collinear magnetic orders are tried wherever a moment survives, and the relaxation keeps the starting symmetry unless such an order lowers it. All this is at 0 K, for perfectly ordered crystals, without zero-point energy, spin–orbit coupling, a Hubbard U or long-range dispersion forces. Here r²SCAN relaxes each crystal first and searches its magnetic orders. HSEsol then relaxes it again on a coarser k-mesh, and its energy is corrected to the usual mesh by the change that r²SCAN shows between the two. In HSE06, where we tested it, that leaves an error of about 2 meV per atom in an insulator, and up to 20 in a metal. Where both functionals give a crystal no moments and a gap of over 0.15 eV, and r²SCAN shows that the coarser mesh displaces its structure, that is corrected in the same way.", "caveats": ["HSEsol keeps HSE06's screening length, which HSE06's authors chose partly by its agreement with 13 solids' measured band gaps, and this crystal may have been among them.", "The real crystal is in P4₂/n, with its H disordered. This is an ordered model of it."]}, "structure": {"cell": {"a": 7.357, "b": 7.441, "c": 7.457, "alpha": 90.17, "beta": 90.3, "gamma": 90.09}, "sites": [["Fe", "1a", 0, 0, 0], ["Fe", "1e", 0.5, 0.5, 0], ["Fe", "1f", 0.5, 0, 0.5], ["Fe", "1g", 0, 0.5, 0.5], ["Ge", "1b", 0, 0, 0.5], ["Ge", "1c", 0, 0.5, 0], ["Ge", "1d", 0.5, 0, 0], ["Ge", "1h", 0.5, 0.5, 0.5], ["O", "2i", 0.0591, 0.4254, 0.7682], ["O", "2i", 0.0737, 0.0737, 0.7309], ["O", "2i", 0.0848, 0.7336, 0.9382], ["O", "2i", 0.0876, 0.7672, 0.5525], ["O", "2i", 0.2324, 0.0657, 0.4178], ["O", "2i", 0.235, 0.4345, 0.0777], ["O", "2i", 0.2655, 0.0826, 0.061], ["O", "2i", 0.2675, 0.4207, 0.4293], ["O", "2i", 0.4121, 0.5547, 0.7321], ["O", "2i", 0.4164, 0.9418, 0.7658], ["O", "2i", 0.4284, 0.7693, 0.072], ["O", "2i", 0.4359, 0.7326, 0.4288], ["H", "2i", 0.0659, 0.292, 0.7592], ["H", "2i", 0.0949, 0.7384, 0.8072], ["H", "2i", 0.201, 0.0333, 0.7419], ["H", "2i", 0.2133, 0.7611, 0.5083], ["H", "2i", 0.2389, 0.0598, 0.2855], ["H", "2i", 0.2402, 0.4391, 0.2108], ["H", "2i", 0.2602, 0.2162, 0.0582], ["H", "2i", 0.2619, 0.2883, 0.4366], ["H", "2i", 0.2869, 0.5096, 0.7361], ["H", "2i", 0.2994, 0.7582, 0.0349], ["H", "2i", 0.4053, 0.8106, 0.7604], ["H", "2i", 0.4327, 0.7379, 0.2968]], "relaxed_in": "HSEsol", "starting_structure": "one from the Crystallography Open Database (Ross et al., American Mineralogist, 1988), to which we added H by geometry", "before_relaxation": {"space_group": "P1", "cell": {"a": 7.488, "b": 7.594, "c": 7.594, "alpha": 90, "beta": 90, "gamma": 90}, "sites": [["Fe", "1a", 0, 0, 0], ["Fe", "1a", 0, 0.5, 0.5], ["Fe", "1a", 0.5, 0, 0.5], ["Fe", "1a", 0.5, 0.5, 0], ["Ge", "1a", 0, 0, 0.5], ["Ge", "1a", 0, 0.5, 0], ["Ge", "1a", 0.5, 0, 0], ["Ge", "1a", 0.5, 0.5, 0.5], ["O", "1a", 0.065, 0.073, 0.268], ["O", "1a", 0.065, 0.427, 0.232], ["O", "1a", 0.083, 0.733, 0.057], ["O", "1a", 0.083, 0.767, 0.443], ["O", "1a", 0.233, 0.063, 0.579], ["O", "1a", 0.233, 0.437, 0.921], ["O", "1a", 0.267, 0.079, 0.937], ["O", "1a", 0.267, 0.421, 0.563], ["O", "1a", 0.417, 0.557, 0.267], ["O", "1a", 0.417, 0.943, 0.233], ["O", "1a", 0.435, 0.732, 0.573], ["O", "1a", 0.435, 0.768, 0.927], ["O", "1a", 0.565, 0.232, 0.073], ["O", "1a", 0.565, 0.268, 0.427], ["O", "1a", 0.583, 0.057, 0.767], ["O", "1a", 0.583, 0.443, 0.733], ["O", "1a", 0.733, 0.579, 0.437], ["O", "1a", 0.733, 0.921, 0.063], ["O", "1a", 0.767, 0.563, 0.079], ["O", "1a", 0.767, 0.937, 0.421], ["O", "1a", 0.917, 0.233, 0.557], ["O", "1a", 0.917, 0.267, 0.943], ["O", "1a", 0.935, 0.573, 0.768], ["O", "1a", 0.935, 0.927, 0.732], ["H", "1a", 0.0227, 0.1965, 0.2717], ["H", "1a", 0.098, 0.7688, 0.3135], ["H", "1a", 0.1963, 0.4359, 0.2196], ["H", "1a", 0.2124, 0.7271, 0.0308], ["H", "1a", 0.216, 0.0491, 0.7075], ["H", "1a", 0.2178, 0.462, 0.7939], ["H", "1a", 0.2824, 0.2997, 0.5176], ["H", "1a", 0.2879, 0.2068, 0.9522], ["H", "1a", 0.2896, 0.9767, 0.2244], ["H", "1a", 0.303, 0.7289, 0.5668], ["H", "1a", 0.4159, 0.6869, 0.2785], ["H", "1a", 0.4747, 0.7769, 0.803], ["H", "1a", 0.5237, 0.2194, 0.1962], ["H", "1a", 0.5886, 0.3134, 0.7201], ["H", "1a", 0.6963, 0.2832, 0.4233], ["H", "1a", 0.7091, 0.021, 0.7825], ["H", "1a", 0.7216, 0.7069, 0.4594], ["H", "1a", 0.726, 0.7974, 0.0222], ["H", "1a", 0.7762, 0.9521, 0.2918], ["H", "1a", 0.7836, 0.5463, 0.2072], ["H", "1a", 0.7914, 0.2798, 0.9815], ["H", "1a", 0.8034, 0.5682, 0.7798], ["H", "1a", 0.9015, 0.2142, 0.6851], ["H", "1a", 0.9726, 0.8023, 0.7243]]}}, "values": {"volume_Å3_per_atom": 7.29, "density_g_per_cm3": 3.75, "formation_energy_eV_per_atom": -1.361, "band_gap_eV": 3.31, "least_direct_gap_eV": 3.41, "magnetic_order": "ferrimagnetic", "net_spin_moment_μB_per_formula_unit": 2.0, "largest_atomic_spin_moment_μB": 3.5}, "notes_on_the_results": {"notes": ["Relaxed FeGe(OH)₆: space group P-1, 56 atoms in the primitive cell, 7.29 Å³ per atom, 3.75 g/cm³", "The crystal began in space group P1 with 56 atoms in the primitive cell, and ended within 0.03 Å of this higher symmetry.", "Neighbours: Fe1, Fe2, Fe3 and Fe4 have 6 O at 2.09 to 2.15 Å [FeO₆ octahedron, angles 84 to 96°]. Ge1, Ge2, Ge3 and Ge4 have 6 O at 1.87 to 1.90 Å [GeO₆ octahedron]. O1, O2, O3, O4, O5, O6, O7, O8, O9, O10, O11 and O12 have 1 H at 0.98 to 1.00 Å, 1 Ge at 1.87 to 1.90 Å and 1 Fe at 2.09 to 2.15 Å (Ge–O–Fe 133 to 138°). H1, H3, H5, H6, H7, H8, H10 and H12 have 1 O at 0.99 to 1.00 Å, and face 1 O at 1.64 to 1.74 Å (O–H···O 171 to 176°). H2, H4, H9 and H11 have 1 O at 0.98 Å, and face 1 O at 1.76 to 1.92 Å (O–H···O 173 to 176°). The shortest Fe–Ge distance is 3.68 Å.", "DFT ends in this structure both from the starting structure and from a learned potential's guess. Those two relaxations were in r²SCAN, from whose result HSEsol went on.", "Formation energy: −1.361 eV per atom, from ferromagnetic bcc Fe (space group Im-3m), Ge (space group Fd-3m), O₂ molecules and H₂ molecules.", "Magnetism: undecided, since a doubled cell would be over our limit of 80 atoms, and so no order that alternates from cell to cell was tried. The results here are for the lowest order that was found without doubling the cell, which is ferrimagnetic, with a net moment of 2.00 μB per formula unit (μ₀M = 0.228 T). There too, the lowest states are too close to rank with confidence. That doubt is from r²SCAN's search. Spins are opposed in all of the Fe1–Fe3 pairs at 5.22 Å and in none of the Fe2–Fe4 pairs at 5.22 Å. The moments within atomic spheres, whose radii are about 0.4 of each atom's shortest bond and so grow with it, are Fe4 3.50, Fe1 −3.48, Fe2 3.48, Fe3 3.49 μB. r²SCAN searched the magnetic orders from nine collinear starts, and its best with opposed spins was then relaxed in HSEsol, as were parallel spins. In HSEsol it lies 0.5 meV per Fe below them, which is too little to rank them. The order that can't be ranked against this one has a net moment. In r²SCAN itself, the best order with opposed spins lies 0.6 meV per Fe below parallel spins.", "r²SCAN had relaxed the crystal to 7.53 Å³ per atom.", "The first relaxation, in r²SCAN, raised the symmetry, so HSEsol was also started from the starting structure. That start ended within 4 meV per atom of the first, which is too near to rank them on these k-meshes. The first one's result is given.", "Band gap (HSEsol): 3.31 eV, from the top of the valence bands at Γ in the minority spin to the bottom of the conduction bands at Γ in the other. The least direct gap within one spin is 3.41 eV, at Γ. On this structure r²SCAN's gap is 1.10 eV, and its least direct gap within one spin is 1.17 eV."]}, "run_times": {"this_calculation": ["The learned potential PET-OMat, first guess at the structure, which DFT may not use (56 atoms): 25 s on 4 vCPUs (AMD EPYC).", "r²SCAN single point, 33 runs (56 atoms): from 8 s (36 k-points, light settings) to 6.9 min (96 k-points, spin-polarised) on 16 vCPUs, summing to 53 min.", "r²SCAN relaxation, 4 runs (56 atoms, spin-polarised): from 2.4 min (3×3×3 k-mesh, 6 steps) to 5.6 min (48 k-points, 8 steps) on 16 vCPUs, summing to 13 min.", "HSEsol single point, 9 runs (56 atoms, 16 k-points, spin-polarised): 15 min to 2.1 h each on 16 vCPUs, summing to 9.5 h.", "PBEsol+U single point, 8 runs (56 atoms, 8 k-points, spin-polarised): 23 to 49 s each on 4 vCPUs, summing to 4.8 min.", "PBEsol+U search for the lowest filling of the orbitals, 4 runs (56 atoms, 8 k-points, spin-polarised, light settings): 3.5 to 6.1 min each on 4 vCPUs, summing to 18 min.", "HSEsol relaxation, 4 runs (56 atoms, 16 k-points, spin-polarised): from 4.4 h (8 steps) to 6.3 h (7 steps) on 16 vCPUs, summing to 21 h.", "r²SCAN single point with band energies, 2 runs (56 atoms, 96 k-points, spin-polarised): 55 s (bands at 22 k-points) and 66 s (bands at 69 k-points) on 16 vCPUs (AMD EPYC).", "Together these used 502 vCPU-hours."]}}